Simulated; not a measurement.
{"formula": "ScGe", "space_group": "I4_1/amd", "property": "Bader charges", "method": {"name": "r²SCAN, with Bader's analysis of the density", "program": "our DFT code", "known_error": "In our tests on over 100 crystals, our DFT code's and VASP's mean charges of an element differed by 0.01 e in the median, and by about 0.3 e at most, in perchlorates, where our DFT code's match a calculation with all the electrons."}, "notes": ["A Bader charge is not an oxidation state: in a salt it's usually smaller, and in an alloy it also counts how the atoms share the space.", "Our own script averages the atoms' charges, and gives any maximum of the density on a bond between two like atoms of a non-metal or metalloid to those atoms.", "Electrons between the atoms, as in an electride, count as an atom's unless the density has a maximum there."], "structure": {"origin_choice": 2, "cell": {"a": 3.887, "c": 20.197}, "sites": [["Sc", "8e", 0, 0.25, 0.0685], ["Ge", "8e", 0, 0.25, 0.2053]], "relaxed_in": "r²SCAN", "starting_structure": "a calculated one from the Alexandria database"}, "values": {"mean_charges_e": {"Sc": 1.47, "Ge": -1.47}, "mean_basin_volumes_Å3": {"Sc": 11.9, "Ge": 26.2}}, "ground_state": {"method": "r²SCAN", "program": "our DFT code", "energy_above_hull_meV_per_atom": 24, "magnetic_order": "none"}, "notes_on_the_results": {"notes": ["The remaining notes are on the crystal's structure and ground state.", "The crystal lies 24 meV per atom above another structure of this formula, one from the Materials Project in space group Cmcm."]}, "run_times": {"this_property": ["Our DFT code, r²SCAN single point with Bader charges (8 atoms, 675 k-points): 15 s on 4 vCPUs (AMD EPYC)."]}}